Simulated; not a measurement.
{"formula": "MoAl", "space_group": "Fd-3m", "property": "orbital make-up of the electronic states", "method": {"name": "r²SCAN, with Löwdin's projections of the states", "program": "our DFT code", "known_error": "In our tests on 61 crystals, our DFT code and VASP agreed within 0.05 eV on a centre and 1 point on a share nine times in ten, but another choice of orbitals often changes a share by 10 to 60% of itself, and typically moves a centre by 0.1 eV, or by 0.3 for an early metal's d and 0.7 for a metal's p."}, "notes": ["Our DFT code projects the states on free atoms' orbitals, made orthogonal by Löwdin's method, and our own script averages over energy, so counts and shares are approximate.", "A shell's centre is the mean energy of the middle 80% of its filled states, over all its element's atoms, and its marks are the means around their 10% and 90% points. Its count includes its share of the bonds, so a formally empty shell has one too.", "Energies are from the Fermi level, and states are counted down to −17 eV. A shell may have gaps between its marks, so its centre is a mean and needn't be a level. Weight in a distant band can pull a mark far out, and the centre too.", "Densities of states are of both spins, and are converged to about 5%, except beside narrow peaks and in dips. Those at the Fermi level are averaged over about 0.1 eV, so beside a steep edge they take in its tail.", "The rest of the states lies in shells that aren't named, such as most elements' outer s, or in no orbital, as between the atoms. Most metals' empty p shells aren't projected on, so their neighbours' counts and shares take in part of that weight."], "caution": "The crystal's structure or ground state is in some doubt; see the notes after the results.", "structure": {"origin_choice": 2, "cell": {"a": 6.199}, "sites": [["Mo", "8a", 0.125, 0.125, 0.125], ["Al", "8b", 0.375, 0.375, 0.375]], "relaxed_in": "r²SCAN", "starting_structure": "a calculated one from the Alexandria database"}, "values": {"filled_shells": {"Mo 4d": {"electrons_per_atom": 5.5, "centre_eV": -2.38, "lower_mark_eV": -5.2, "upper_mark_eV": -0.8}, "Al 3p": {"electrons_per_atom": 2.1, "centre_eV": -3.87, "lower_mark_eV": -7.3, "upper_mark_eV": -1.1}}, "states_at_the_fermi_level_per_eV_per_atom": 0.23, "mean_states_per_eV_per_atom_in_ranges_from_the_fermi_level": {"−1.5 to 0 eV": 0.59, "−0.3 to 0 eV": 0.28, "0 to 0.3 eV": 0.21, "0 to 1.5 eV": 0.42}, "shares_at_the_fermi_level_percent": {"Mo 4d": 73, "Al 3p": 20, "the rest": 7}, "states_at_the_fermi_level_per_eV_per_atom_of_its_element": {"Mo 4d": 0.34, "Al 3p": 0.093}}, "ground_state": {"method": "r²SCAN", "program": "our DFT code", "energy_above_hull_meV_per_atom": 82, "magnetic_order": "none"}, "notes_on_the_results": {"notes": ["Within 1.5 eV of the Fermi level the density of states, per eV and atom and averaged over about 0.1 eV, is highest (1.33) at −1.40 eV. It stays above half of that from −2.68 to −1.23 eV, which reaches beyond those 1.5 eV. Within 1.5 eV of the Fermi level it is lowest (0.19) at +0.10 eV.", "The remaining notes are on the crystal's structure and ground state.", "Another structure of this formula, one from Alexandria in space group P4/nmm, lies 15 meV per atom below the crystal."]}, "run_times": {"this_property": ["Our DFT code, r²SCAN single point with density of states (4 atoms, 10×10×10 k-mesh, 18×18×18 k-mesh for the density of states): 12 s on 4 vCPUs (Intel Xeon)."]}}